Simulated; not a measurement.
{"formula": "HfTi4Rh5", "space_group": "P4/mmm", "property": "electric field gradients and quadrupole couplings", "method": {"name": "r²SCAN", "program": "dft", "known_error": "In our tests on 74 crystals, 83 quadrupole couplings of various elements lay typically 10% from the measured ones, and within 25% four times in five, though small ones can be far off."}, "notes": ["The gradients are for atoms at rest. Vzz is the tensor's principal value of largest size. A coupling is the size of eQVzz/h, for the isotope's tabulated quadrupole moment Q (Stone, IAEA, INDC(NDS)-0833, 2021). A site's number counts its element's sites in the structure's order.", "Spin–orbit coupling is left out, which can move the gradients at and beside Hf. In our tests it moved some heavy elements' by next to nothing, and Bi's in Bi₂Se₃ by over half."], "caution": "Some of these results are doubtful; see the notes after them.", "structure": {"cell": {"a": 3.057, "c": 16.275}, "sites": [["Hf", "1a", 0, 0, 0], ["Ti", "2g", 0, 0, 0.21], ["Ti", "2g", 0, 0, 0.4042], ["Rh", "1d", 0.5, 0.5, 0.5], ["Rh", "2h", 0.5, 0.5, 0.119], ["Rh", "2h", 0.5, 0.5, 0.3081]], "relaxed_in": "r²SCAN", "starting_structure": "a calculated one from the Alexandria database"}, "values": {"sites": {"Hf": {"Vzz_1e21_V_per_m2": -14.2, "asymmetry": 0.0, "isotope": "177Hf", "quadrupole_coupling_size_MHz": 1158, "highest_NQR_line_MHz": 248}, "Ti1": {"Vzz_1e21_V_per_m2": 0.5, "asymmetry": 0.0, "Vzz_axis": "along c", "isotope": "49Ti", "quadrupole_coupling_size_MHz": 2.99, "highest_NQR_line_MHz": 0.641}, "Ti2": {"Vzz_1e21_V_per_m2": 0.35, "asymmetry": 0.0, "Vzz_axis": "along c", "isotope": "49Ti", "quadrupole_coupling_size_MHz": 2.12, "highest_NQR_line_MHz": 0.454}, "Rh1": {"Vzz_1e21_V_per_m2": 0.43, "asymmetry": 0.0}, "Rh2": {"Vzz_1e21_V_per_m2": -3.32, "asymmetry": 0.0}, "Rh3": {"Vzz_1e21_V_per_m2": -0.67, "asymmetry": 0.0}}}, "ground_state": {"method": "r²SCAN", "program": "dft", "energy_above_hull_meV_per_atom": 44, "magnetic_order": "none"}, "notes_on_the_results": {"notes": ["At Hf, Rh1, Rh2 and Rh3, a coarser mesh of k-points may change the gradient by up to a quarter, or by 0.04 × 10²¹ V/m² where it is small."]}, "run_times": {"this_property": ["r²SCAN single point with electric field gradients, 2 runs (10 atoms): 17 s (1,350 k-points) and 28 s (2,646 k-points) on 16 vCPUs (AMD EPYC)."]}}